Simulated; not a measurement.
{"fragment": "HCOO", "formula": "CHO2", "covered_by": "Me-amd*, 4 in the cell, or 2.5 a nm²", "abbreviations": {"Me-amd": "N,N'-dimethylacetamidinate, C4H9N2"}, "face": "Rh(111)", "about": "Part of a network of reactions for the thermal atomic layer deposition of Rh on itself. The slab was cut from the crystal at rev-vdW-DF2's lattice (a = 3.811 Å), and is 6.6 Å thick, with its lowest 50% of atoms held. In rev-vdW-DF2's tests of this slab with Cl, CO and an adatom, a finer k-mesh than the energies' moved an energy of adsorption by up to 0.01 eV (0.6%), a wider cell (where the site was the same) by 0.04 eV (2.1%), and more held layers by 0.06 eV (3.0%), where the percentages are of those energies' mean size. The clean slab has no moment in rev-vdW-DF2, but r²SCAN+rVV10 has a magnetic state that is 3 meV an atom lower, which isn't used.", "method": "Plane-wave PAW DFT in our DFT code. rev-vdW-DF2 made the structures and vibrations, from starts that learned potentials proposed, and r²SCAN+rVV10, optB88-vdW and RPBE are single points on those structures. optB88-vdW is close kin to rev-vdW-DF2, so their agreement shows little. RPBE has no dispersion, so it binds large fragments too weakly, to the slab and to each other. A star marks what is adsorbed. Energies are electronic, with no zero-point energy unless they say so. PET-MAD ran with D3 dispersion. The slab is Rh100, with its lowest 50 atoms held, in a cell of 1.57 nm² by 25 Å, with a dipole correction. Its k-mesh is 2×2 shifted for structures and 3×3 for energies, which are extrapolated from a Gaussian smearing of 0.2 eV. Each energy had a search for lower electronic states. rev-vdW-DF2's also tested for a magnet, and the other methods have spin only where it found one. In a bond or a structure the slab's atoms are marked (s) and the layer's (l), and z is from the slab's highest atom under the layer alone. Atoms count as bonded within 1.22 times the sum of their covalent radii plus 0.1 Å, and hollows of different stacking aren't told apart. Wavenumbers are with the slab held still, so by the reduced mass the stretch of a bond to one of its atoms is too low, by up to about half where that atom is much the lighter. The layer is held still too, so the stretch of a heavy atom's bond to one of its light atoms can be several times too low. The layer's copies are spectators, and whatever the equation names is added to them. Every structure has that same count, which stay whole on the slab but are arranged anew, and its energy is taken against the layer alone, as its own search arranged it, which needn't be the lowest way. What is added can squeeze the spectators into the rest of a small cell, which can cost more than on a wide face at this coverage. Only a metal atom that is added, bare or in a complex, may bond to spectators, and not if one of its ligands is their like. Any other bond to one counts as another species, and so as another step. Whether such a layer would form, or last at a process's temperature, isn't tested here.", "the_layer_alone_in_rev-vdW-DF2": {"copies_by_their_bonds": {"N to 1 Rh (×2)": 4}}, "known_errors": ["Against 9 binding energies of H, O and small molecules on Ru, Rh and Ir, derived from measurements, the mean absolute error was 0.33 eV (29% of the mean size) in rev-vdW-DF2, 0.49 (43%) in r²SCAN+rVV10, 0.33 (29%) in optB88-vdW and 0.29 (25%) in RPBE. In rev-vdW-DF2, all of them were too strong. RPBE's error is mostly that of NH₃ and two alkanes, which it binds too weakly or not at all. In rev-vdW-DF2, 7 differences between them of over 0.2 eV (0.61 on average) were 25% off, and 100% had the right sign. So rev-vdW-DF2 missed our pass mark (0.2 eV and 25%, with differences under 50% off and 85% right in sign). Trends between faces are barely tested. No measured case had a halogen, a precursor or a large ligand, or was on Mo or a compound.", "That check is of clean faces. Among spectators only two values were checked, water's binding among O on Ru and CO's barrier to burning among O on Rh (with 0.44 of a layer, against the measured 0.5), and the mean absolute error was 0.18 eV (20% of the mean size) in rev-vdW-DF2, 0.33 (37%) in r²SCAN+rVV10, 0.18 (21%) in optB88-vdW and 0.27 (30%) in RPBE. These are too few for a pass.", "A lower arrangement may exist. A fragment that is no step's reactant has seldom had such a start.", "Of 161 random states and tops on covered faces, a search twice as long from another seed found one lower by over 0.1 eV for 29 (18%), by 1.12 eV at most, and only a higher one for 25. It found one for 1 of the 2 that had none.", "In 14 random cases with no spin in the narrower cells, VASP's r²SCAN+rVV10 gave the saddles' heights over their two ends within 0.008 eV of this program's on average (1.0% of their mean size), and 0.04 eV at worst."], "search": "The learned potential PET-MAD relaxed 69 starts, and then 32 changes to the lowest. Another learned potential relaxed the lowest again. DFT relaxed 4 of the proposed structures.", "reaction": "2 H2O(g) + CH4(g) → HCOO* + 3.5 H2(g)", "its_energy_eV": {"covered": {"rev-vdW-DF2": 1.02, "r²SCAN+rVV10": 1.05, "optB88-vdW": 0.82, "RPBE": 2.24, "range": "1.42 eV, 111% of their mean size (0.23 eV without RPBE)", "signs": "agree"}, "clean": {"rev-vdW-DF2": 1.13, "r²SCAN+rVV10": 1.17, "optB88-vdW": 0.98, "RPBE": 2.0}}, "rise_from_the_clean_face_eV": {"rev-vdW-DF2": -0.11, "r²SCAN+rVV10": -0.12, "optB88-vdW": -0.16, "RPBE": 0.23, "range": "0.39 eV, 252% of their mean size (0.05 eV without RPBE)", "signs": "differ, but only by RPBE's"}, "in_rev-vdW-DF2": {"bonded": "O to 1 Rh (×2)", "bonded_on_the_clean_face": "O to 1 Rh (×2)", "bonds_to_the_slab_Å": {"O1–Rh(s)": [2.15], "O4–Rh(s)": [2.15]}, "own_bonds_Å": {"O1–C2": 1.26, "C2–H3": 1.11, "C2–O4": 1.26}, "bader_charge_e": -0.61, "bader_charges_e": {"O1": -1.11, "C2": 1.59, "H3": 0.02, "O4": -1.11}, "work_function_eV": {"the_layer_alone": 3.09, "with_it": 3.1}, "wavenumbers_cm-1": "104 115 160 260 294 307 750 945 1299 1321 1526 2840", "to_the_nearest_spectators_Å": ["O4–C(l) 2.76", "O1–C(l) 2.89", "C2–H(l) 3.06"], "structure_Å": "O1 0.00 0.00 2.09; C2 -0.62 0.96 2.62; H3 -0.68 0.93 3.74; O4 -1.17 1.95 2.08; Rh(s) 0.21 -0.10 -0.05; Rh(s) -1.13 2.21 -0.06; C(l) -1.07 4.65 2.66; C(l) 2.47 -1.39 2.65; H(l) -3.56 0.38 3.21"}, "notes": ["Some of the clean face's values are from a cell of another width."], "run_times": ["a search for a fragment's layers with the learned potential PET-MAD (220 atoms): 6,507 s on 16 vCPUs (AMD EPYC).", "anneals by molecular dynamics, and relaxations with a learned potential, and not DFT (160 atoms): 91 s on one shared H100.", "relaxations with a learned potential, and not DFT, 2 runs (160 to 164 atoms): 2 s each on one shared H100.", "rev-vdW-DF2 relaxation of a slab in our DFT code, 8 runs (160 to 164 atoms): 280 to 683 s each on 16 vCPUs (AMD EPYC).", "rev-vdW-DF2 single point on a slab in our DFT code, with a search for lower electronic states, 3 runs (160 to 164 atoms): 145 to 3,794 s each on 16 vCPUs (AMD EPYC, Intel Xeon).", "a search for a fragment's poses with the learned potential PET-MAD (104 atoms): 677 s on 16 vCPUs (AMD EPYC).", "a search for a fragment's poses among spectators with the learned potential PET-MAD (164 atoms): 921 s on 16 vCPUs (AMD EPYC).", "r²SCAN+rVV10 single point on a slab in our DFT code, with a search for lower electronic states, 2 runs (160 to 164 atoms): 426 to 1,523 s each on 16 vCPUs (AMD EPYC, Intel Xeon).", "optB88-vdW single point on a slab in our DFT code, with a search for lower electronic states, 2 runs (160 to 164 atoms): 123 to 169 s each on 16 vCPUs (AMD EPYC, Intel Xeon).", "RPBE single point on a slab in our DFT code, with a search for lower electronic states, 2 runs (160 to 164 atoms): 175 to 433 s each on 16 vCPUs (AMD EPYC, Intel Xeon).", "rev-vdW-DF2 force constants of an adsorbate by finite differences in our DFT code (164 atoms): 1,284 s on 16 vCPUs (Intel Xeon)."]}